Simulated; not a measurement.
{"formula": "Ni2MnSn", "space_group": "Fm-3m", "property": "relaxed structure and ground state", "method": {"name": "r²SCAN+D4", "program": "dft", "in_general": "The crystal is relaxed with density functional theory in a plane-wave PAW code, using r²SCAN+D4, with spin. That is r²SCAN, a meta-GGA functional, with the D4 correction for dispersion forces. DFT starts from a learned potential's guess (PET-MAD or PET-OMat) where that lies near the starting structure, and from the starting structure too where the guess goes far. A few collinear magnetic orders are tried wherever a moment survives, and the relaxation keeps the starting symmetry unless such an order lowers it. All this is at 0 K, for perfectly ordered crystals, without zero-point energy, spin–orbit coupling or a Hubbard U. D4 adds an attraction between pairs of atoms, whose strength goes by their elements, their numbers of neighbours and their estimated charges, and a term for triples. For many elements the pairs' strength can change abruptly with the number of neighbours, which put steps of up to 40 meV per atom in the energies of their measured crystals as we scaled the cells. Such steps turned up with Be, Na, Mg, K, Ca, Cr, Mn, Fe, Co, Ni, Rb, Sr, Tc, Ru, Pd, In, Sn, Cs, Ba, Eu, Re, Os, Tl and Pb, though seldom with some of them. Smaller ones, of up to about 7 meV per atom, also turned up with some of the other elements, most often Mo and W.", "caveats": ["Grey tin, the reference for Sn, really lies about 0.02 eV per atom below white tin, the metal (Mehl et al., arXiv:2010.07168), and r²SCAN makes that 0.13. So a metal's formation energy can be about 0.1 eV too high for each Sn atom, as our fit to measured intermetallics also finds, with a wide scatter. That changes its energy above competing phases only as far as elemental Sn is one of those competing phases.", "In our tests, without D4, r²SCAN made most magnetic metals' net moments too large, a few by over half. A weak moment can be several times too large, and even a large one may not be real."]}, "notes": ["Grey tin, the reference for Sn, really lies about 0.02 eV per atom below white tin, the metal (Mehl et al., arXiv:2010.07168), and r²SCAN makes that 0.13. So a metal's formation energy can be about 0.1 eV too high for each Sn atom, as our fit to measured intermetallics also finds, with a wide scatter. That changes its energy above competing phases only as far as elemental Sn is one of those competing phases.", "In our tests, without D4, r²SCAN made most magnetic metals' net moments too large, a few by over half. A weak moment can be several times too large, and even a large one may not be real.", "The dispersion term of r²SCAN+D4 can change abruptly with an atom's number of neighbours. As we scaled measured crystals' cells, this put steps of up to 36 meV per atom in the energies of some with Mn, and of up to 12 meV per atom in the energies of some with Ni, and of up to 7 meV per atom in the energies of some with Sn. We didn't check this crystal or its elements' references for such a step. One could make its cell and energy wrong."], "structure": {"cell": {"a": 6.002}, "sites": [["Ni", "8c", 0.25, 0.25, 0.25], ["Mn", "4a", 0, 0, 0], ["Sn", "4b", 0.5, 0.5, 0.5]], "relaxed_in": "r²SCAN+D4", "starting_structure": "a measured one from the Crystallography Open Database", "before_relaxation": {"space_group": "Fm-3m", "cell": {"a": 6.06}, "sites": [["Ni", "8c", 0.25, 0.25, 0.25], ["Mn", "4a", 0, 0, 0], ["Sn", "4b", 0.5, 0.5, 0.5]]}}, "values": {"volume_Å3_per_atom": 13.51, "density_g_per_cm3": 8.94, "formation_energy_eV_per_atom": -0.261, "band_gap_eV": 0.0, "magnetic_order": "ferromagnetic", "net_spin_moment_μB_per_formula_unit": 4.41, "largest_atomic_spin_moment_μB": 3.83}, "measured": ["Measured at an unlisted temperature: a = 6.060 Å (Physica Status Solidi, Sectio A: Applied Research 76, K117, 1983; COD 1537755). The relaxed volume is 2.8% smaller."], "notes_on_the_results": {"notes": ["Relaxed Ni₂MnSn: space group Fm-3m, 4 atoms in the primitive cell, 13.51 Å³ per atom, 8.94 g/cm³", "Neighbours: Ni has 4 Mn at 2.60 Å, 4 Sn at 2.60 Å and 6 Ni at 3.00 Å. Mn has 8 Ni at 2.60 Å and 6 Sn at 3.00 Å. Sn has 8 Ni at 2.60 Å and 6 Mn at 3.00 Å.", "Formation energy: −0.261 eV per atom, from ferromagnetic fcc Ni (space group Fm-3m), antiferromagnetic δ-Mn (space group Im-3m, not its usual form) and grey Sn (space group Fd-3m).", "Magnetism: ferromagnetic, with a net moment of 4.41 μB per formula unit (μ₀M = 0.951 T). The moments within atomic spheres, whose radii are about 0.4 of each atom's shortest bond and so grow with it, are Ni 0.29, Mn 3.83 μB.", "This is the lowest state found from five collinear starts. On the structure relaxed from parallel spins, rougher runs with fewer k-points give the states these energies in meV per Mn, by the share of Mn–Mn pairs that are opposed: parallel, 0; 1/4 at 4.24 Å and half at 6.00 Å, +48; half at 4.24 Å and all at 6.00 Å, +83; 2/3 at 4.24 Å and 1/3 at 6.00 Å, +90. With each relaxed and with the full k-points, the best other state of short period lies 84 meV per Mn higher. An order that turns over less often, as with two layers up and two down, or unevenly, as with one spin in four, lies closer to parallel spins, at +48 meV per Mn in the rougher runs, but isn't counted as the best other state. The list leaves out further states, from +107 up.", "Band gap (r²SCAN+D4): none, so it is a metal. The density of states at the Fermi level, averaged over about 0.1 eV, is 0.49 per eV per atom. Its spin polarisation is 22%, in favour of the minority spin."]}, "run_times": {"this_calculation": ["r²SCAN+D4 single point, 8 runs (spin-polarised): from 3 s (4 atoms, 6×6×6 k-mesh) to 15 s (16 atoms, 216 k-points, light settings) on 4 vCPUs (AMD EPYC), summing to 57 s.", "r²SCAN+D4 single point (16 atoms, 256 k-points, spin-polarised, light settings): 7 s on 16 vCPUs (AMD EPYC).", "r²SCAN+D4 relaxation (4 atoms, 9×9×9 k-mesh, spin-polarised, 5 steps): 5 s on 4 vCPUs (AMD EPYC).", "r²SCAN+D4 relaxation, 2 runs (spin-polarised): 6 s (4 atoms, 16×16×16 k-mesh, 4 steps) and 13 s (8 atoms, 392 k-points, 5 steps) on 16 vCPUs (AMD EPYC).", "r²SCAN+D4 single point with band energies (4 atoms, 16×16×16 k-mesh, bands at 145 k-points, spin-polarised): 9 s on 4 vCPUs (AMD EPYC).", "Together these used 12 vCPU-minutes."]}}